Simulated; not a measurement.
{"formula": "Ni12ZnIn3", "space_group": "P4/mmm", "property": "orbital make-up of the electronic states", "method": {"name": "r²SCAN, with Löwdin's projections of the states", "program": "our DFT code", "known_error": "In our tests on 61 crystals, our DFT code and VASP agreed within 0.05 eV on a centre and 1 point on a share nine times in ten, but another choice of orbitals often changes a share by 10 to 60% of itself, and typically moves a centre by 0.1 eV, or by 0.3 for an early metal's d and 0.7 for a metal's p."}, "notes": ["Our DFT code projects the states on free atoms' orbitals, made orthogonal by Löwdin's method, and our own script averages over energy, so counts and shares are approximate.", "A shell's centre is the mean energy of the middle 80% of its filled states, over all its element's atoms, and its marks are the means around their 10% and 90% points. Its count includes its share of the bonds, so a formally empty shell has one too.", "In our tests against measurement (in arXiv:1505.05245 and arXiv:2007.11150), r²SCAN put the d states of Zn and Cd 1.6 to 3.2 eV too high.", "Energies are from the Fermi level, and states are counted down to −12 eV, or −17 for Zn 3d, In 5s and In 5p. A shell may have gaps between its marks, so its centre is a mean and needn't be a level. Weight in a distant band can pull a mark far out, and the centre too.", "Densities of states are of both spins, and are converged to about 5%, except beside narrow peaks and in dips. Those at the Fermi level are averaged over about 0.1 eV, so beside a steep edge they take in its tail.", "The rest of the states lies in shells that aren't named, such as most elements' outer s, or in no orbital, as between the atoms. Most metals' empty p shells aren't projected on, so their neighbours' counts and shares take in part of that weight.", "These states are calculated without spin–orbit coupling, which would split In 5p.", "The remaining notes are on the crystal's structure and ground state.", "r²SCAN can give a metal moments that are too large, or that the real one lacks, and can choose the wrong order."], "structure": {"cell": {"a": 3.672, "c": 14.534}, "sites": [["Ni", "1a", 0, 0, 0], ["Ni", "1b", 0, 0, 0.5], ["Ni", "2g", 0, 0, 0.2446], ["Ni", "4i", 0, 0.5, 0.114], ["Ni", "4i", 0, 0.5, 0.3715], ["Zn", "1c", 0.5, 0.5, 0], ["In", "1d", 0.5, 0.5, 0.5], ["In", "2h", 0.5, 0.5, 0.2423]], "relaxed_in": "r²SCAN", "starting_structure": "a guess, made by putting other elements into a known structure and scaling its cell"}, "values": {"filled_shells": {"Ni 3d": {"electrons_per_atom": 8.9, "centre_eV": -1.77, "lower_mark_eV": -3.4, "upper_mark_eV": -0.6}, "Zn 3d": {"electrons_per_atom": 10.0, "centre_eV": -7.19, "lower_mark_eV": -7.4, "upper_mark_eV": -6.5}, "In 5s": {"electrons_per_atom": 1.3, "centre_eV": -6.72, "lower_mark_eV": -9.2, "upper_mark_eV": -2.3}, "In 5p": {"electrons_per_atom": 2.5, "centre_eV": -4.06, "lower_mark_eV": -7.3, "upper_mark_eV": -1.7}}, "states_at_the_fermi_level_per_eV_per_atom": 0.63, "mean_states_per_eV_per_atom_in_ranges_from_the_fermi_level": {"−1.5 to 0 eV": 2.18, "−0.3 to 0 eV": 0.72, "0 to 0.3 eV": 0.72, "0 to 1.5 eV": 0.45}, "shares_at_the_fermi_level_percent": {"Ni 3d": 81, "In 5p": 4, "In 5s": 3, "the rest": 11}, "states_at_the_fermi_level_per_eV_per_atom_of_its_element": {"Ni 3d": 0.68, "Zn 3d": 0.019, "In 5s": 0.11, "In 5p": 0.15}}, "ground_state": {"method": "r²SCAN", "program": "our DFT code", "energy_above_hull_meV_per_atom": 62, "magnetic_order": "ferromagnetic"}, "notes_on_the_results": {"notes": ["Within 1.5 eV of the Fermi level the density of states, per eV and atom and averaged over about 0.1 eV, is highest (3.27) at −0.95 eV. It stays above half of that from −1.73 to −0.48 eV, which reaches beyond those 1.5 eV. Within 1.5 eV of the Fermi level it is lowest (0.29) at +0.85 eV."]}, "run_times": {"this_property": ["Our DFT code, r²SCAN single point with density of states (16 atoms, 300 k-points, 1,620-point k-mesh for the density of states, spin-polarised): 2.5 min on 16 vCPUs (Intel Xeon)."]}}